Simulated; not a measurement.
{"formula": "LaFe2In", "space_group": "Pmma", "property": "band gap", "method": {"name": "HSE06, without phonons or spin–orbit coupling", "program": "dft", "known_error": "In our tests HSE06 closed several narrow gaps, of up to 0.3 eV, and an optical one of 0.75 eV. A zero can also be false where the real crystal has a lower symmetry."}, "notes": ["The remaining notes are on the crystal's structure and ground state.", "r²SCAN puts the magnetic metals Cr, Fe and Co too low in energy beside many of their compounds, so one that has been made can seem unstable, most of all where that element is among its competing phases.", "r²SCAN can give a metal moments that are too large, or that the real one lacks, and can choose the wrong order."], "caution": "The crystal's structure or ground state is in some doubt; see the notes after the results.", "values": {"band_gap_eV": 0.0}, "structure": {"cell": {"a": 5.319, "b": 4.079, "c": 7.645}, "sites": [["La", "2e", 0.25, 0, 0.3088], ["Fe", "2b", 0, 0.5, 0], ["Fe", "2e", 0.25, 0, 0.9283], ["In", "2f", 0.25, 0.5, 0.6804]], "relaxed_in": "r²SCAN", "starting_structure": "a calculated one from the Alexandria database"}, "ground_state": {"method": "r²SCAN", "program": "dft", "energy_above_hull_meV_per_atom": 159, "band_gap_eV": 0.0, "magnetic_order": "ferromagnetic", "kind_of_order_is_decided_in_this_method": false}, "notes_on_the_results": {"notes": ["Neither spin has a gap at the Fermi level in HSE06.", "The remaining notes are on the crystal's structure and ground state.", "The magnetic order is undecided, since the lowest states are too close to rank with confidence."]}, "run_times": {"this_property": ["HSE06 single point with band energies (8 atoms, 108 k-points, bands at 14 k-points, spin-polarised): 80 s on 16 vCPUs (Intel Xeon).", "HSE06 single point (8 atoms, 108 k-points, spin-polarised): 38 s on 16 vCPUs (AMD EPYC).", "Together these used 31 vCPU-minutes."]}}